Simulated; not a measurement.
{"formula": "NaLi2BP2O8", "space_group": "P-1", "property": "large polarons", "method": {"name": "r²SCAN, by Fröhlich's model and Feynman's solution of it, from the band masses, the Born charges and the vibrations at Γ", "program": "dft", "known_error": "In our tests on six simple semiconductors and halides, the electrons' coupling lay within 20% of the value that follows from measurements in five (listed by Devreese, arXiv:cond-mat/0004497) and was half of it in CuCl (whose measured phonon we took from memory), and holes, edges of d or f bands and compounds of Pb, Bi or Po weren't tested."}, "notes": ["Masses are in electron masses, at the polar phonons' energy from each band edge, and α is the Fröhlich coupling. The model leaves out short-range forces, which can trap a carrier whatever its α.", "The remaining notes are on the crystal's structure and ground state.", "The gap in r²SCAN is typically 20 to 30% too narrow, by our tests."], "caution": "Some of these results are doubtful; see the notes after them.", "structure": {"cell": {"a": 5.422, "b": 7.381, "c": 7.983, "alpha": 76.73, "beta": 70.82, "gamma": 87.43}, "sites": [["Na", "2i", 0.2458, 0.1185, 0.2435], ["Li", "2i", 0.1905, 0.4984, 0.3575], ["Li", "2i", 0.3563, 0.4683, 0.9038], ["B", "2i", 0.2489, 0.0469, 0.7339], ["P", "2i", 0.1224, 0.7731, 0.0465], ["P", "2i", 0.3543, 0.7502, 0.5542], ["O", "2i", 0.0034, 0.8622, 0.2163], ["O", "2i", 0.0867, 0.2865, 0.0161], ["O", "2i", 0.1437, 0.6243, 0.555], ["O", "2i", 0.2243, 0.9348, 0.6074], ["O", "2i", 0.3001, 0.6213, 0.0961], ["O", "2i", 0.3032, 0.9322, 0.8935], ["O", "2i", 0.4672, 0.1827, 0.649], ["O", "2i", 0.487, 0.3347, 0.3243]], "relaxed_in": "r²SCAN", "starting_structure": "a measured one from the Crystallography Open Database"}, "values": {"electron_frohlich_coupling": 2.54, "electron_polaron_binding_meV": 209, "electron_polaron_mass_m_e": 0.96, "hole_frohlich_coupling": 7.22, "hole_polaron_binding_meV": null, "hole_polaron_mass_m_e": null, "mean_longitudinal_polar_phonon_meV": 79}, "ground_state": {"method": "r²SCAN", "program": "dft", "energy_above_hull_meV_per_atom": 0, "magnetic_order": "none"}, "notes_on_the_results": {"notes": ["ε∞ is 2.42 and ε₀ is 5.88, and 1/ε∞ − 1/ε₀, as a mean over directions, is 0.241. The longitudinal polar modes that screen most lie between 24 and 155 meV. One mean stands for them only roughly.", "Electrons, at Γ: the conductivity mass is 0.58, and α uses ⟨√m⟩² = 0.58. Summed over the polar modes, α is 2.54, and with a mean phonon of 79 meV the length √(ħ/2mω) is 9.1 Å. The polaron is bound by 209 meV, and its mass is 0.96.", "Holes, at Γ: the conductivity mass is 4.0, and α uses ⟨√m⟩² = 4.6. Summed over the polar modes, α is 7.22, and with a mean phonon of 79 meV the length √(ħ/2mω) is 3.2 Å. The polaron is bound by 668 meV, and its mass is 180. With the band's anisotropy, the coupling is taken to add to the polaron's mass as α = 8.44 would in a round band. By direction and band, the masses run from about 2.1 to 11 or more, so one mass stands for them only roughly. The polaron's binding and mass count as no value, since so strongly coupled a carrier may well trap itself and hop, which a large polaron's model doesn't describe."]}, "run_times": {"this_property": ["r²SCAN DFPT Γ-point phonons, permittivity and Born charges with their ground state (28 atoms, 45 k-points, further k-points of its own for the field's response): 58 s on 16 vCPUs (AMD EPYC).", "r²SCAN single point with band energies (28 atoms, 45 k-points, bands at 189 k-points): 20 s on 16 vCPUs (AMD EPYC).", "Together these used 21 vCPU-minutes."]}}